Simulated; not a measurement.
{"formula": "Mn2P3O10", "space_group": "P-1", "property": "Bader charges", "method": {"name": "r²SCAN+U (U = 1.7 eV on Mn), with Bader's analysis of the density", "program": "our DFT code", "known_error": "In our tests on over 100 crystals, our DFT code's and VASP's mean charges of an element differed by 0.01 e in the median, and by about 0.3 e at most, in perchlorates, where our DFT code's match a calculation with all the electrons."}, "notes": ["Sites are numbered by element in the order of the structure's list, and are given only where an element's atoms differ by 0.05 e or more.", "A Bader charge is not an oxidation state: in a salt it's usually smaller, and in an alloy it also counts how the atoms share the space.", "Our own script averages the atoms' charges, and gives any maximum of the density on a bond between two like atoms of a non-metal or metalloid to those atoms.", "The remaining notes are on the crystal's structure and ground state.", "In our tests on oxides, the gap in r²SCAN with a U missed measured ones by 0.5 eV on average, and was about as often too wide as too narrow.", "r²SCAN+U can choose the wrong magnetic order, or give one to a crystal that really has none."], "structure": {"cell": {"a": 7.787, "b": 8.437, "c": 8.474, "alpha": 62.84, "beta": 70.95, "gamma": 72.26}, "sites": [["Mn", "2i", 0.0164, 0.2117, 0.2359], ["Mn", "2i", 0.4801, 0.741, 0.7995], ["P", "2i", 0.1887, 0.1017, 0.5668], ["P", "2i", 0.2262, 0.1051, 0.8895], ["P", "2i", 0.2949, 0.4064, 0.906], ["O", "2i", 0.0272, 0.181, 0.4743], ["O", "2i", 0.0733, 0.1194, 0.0496], ["O", "2i", 0.1268, 0.1743, 0.7272], ["O", "2i", 0.1332, 0.5369, 0.8329], ["O", "2i", 0.207, 0.8918, 0.6629], ["O", "2i", 0.2466, 0.3024, 0.1183], ["O", "2i", 0.3501, 0.2515, 0.8278], ["O", "2i", 0.3507, 0.9268, 0.9137], ["O", "2i", 0.3686, 0.1577, 0.4551], ["O", "2i", 0.4667, 0.4794, 0.8586]], "relaxed_in": "r²SCAN+U (U = 1.7 eV on Mn)", "starting_structure": "a calculated one from the Alexandria database"}, "values": {"mean_charges_e": {"Mn": 1.78, "P": 3.88, "O": -1.52}, "charges_of_unlike_sites_e": {"Mn1": 1.92, "Mn2": 1.63, "O1": -1.48, "O2": -1.49, "O3": -1.59, "O4": -1.53, "O5": -1.46, "O6": -1.46, "O7": -1.59, "O8": -1.54, "O9": -1.53, "O10": -1.53}, "mean_basin_volumes_Å3": {"Mn": 10.4, "P": 2.8, "O": 16.2}}, "ground_state": {"method": "r²SCAN+U", "program": "our DFT code", "energy_above_hull_meV_per_atom": 43, "magnetic_order": "ferromagnetic"}, "notes_on_the_results": {"notes": ["The basins leave out 17% of the cell, where the density is under 0.001 electrons per bohr³.", "The remaining notes are on the crystal's structure and ground state.", "The crystal's relaxation began in space group C2/c with 30 atoms in the primitive cell, and didn't keep that symmetry."]}, "run_times": {"this_property": ["Our DFT code, r²SCAN+U single point with Bader charges (60 atoms, 120 k-points, spin-polarised): 6.7 min on 32 vCPUs (AMD EPYC)."]}}